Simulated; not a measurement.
{"material": "amorphous SiO₂/largely crystalline HfO₂ with an oxide layer of 75% Gd and 25% V", "family": "dipole layers between amorphous silica and largely crystalline hafnia", "design": {"dopant": "V", "codopant": "Gd", "share": 75}, "added_cations_1e14_per_cm2": {"Gd": 5.44, "V": 1.81}, "method": "Learned potentials made this structure. NEP89 quenched the two films, and PET-MAD relaxed them, and then, with every mass set to 25 u, melted the middle of the stack at 5000 K, held it at 3200 K for 4.5 ps, cooled it to 1400 K in 9 ps and then to 100 K, and relaxed it. r²SCAN in VASP at 420 eV (PAW, Γ point, dipole correction) then relaxed it for up to 12 steps, towards 0.12 eV/Å. Atoms tagged 0 stayed where the potentials put them, and those tagged 2 moved as one body. A threshold shift is the vacuum step of a blank, which is the same stack with a layer of HfO₂, less this stack's. The learned potential is poor for open 4f shells, so it melted Y in place of Gd, and only the DFT relaxation tells the two apart. There Gd is trivalent, with its 4f electrons held in the core, so their levels are left out of the gap. Our DFT code has no PAW file of Eu, Gd or Yb with 4f in the core, so VASP calculated these cells. The undoped ones are our DFT code's.", "check_against_measurements": "This method missed its check: for six elements, differences between mean shifts were 0.32 V off, where 0.25 was allowed and predicting no change gives 0.44. That supports a large change's direction, and not its size. The other quantities are unchecked. Measured with Gd alone, in other stacks: about −0.35 V from a cap of unknown dose, though +0.11 V without the gate's silicon overlayer (Caraveo-Frescas et al., Applied Physics Letters, 2012). No measured shift was compared for V.", "limits": "There is no silicon channel, gate metal or fixed charge, and the layer was put at the interface by hand. The potentials have no explicit long-range electrostatics. PET-MAD's energies favour large dipoles more than r²SCAN's do, so it probably exaggerates differences between layers. The slab's free faces can set its gap. The melt's height is fixed by an assumed volume for each oxide, which the added thickness mostly repeats.", "note": "This is one small glass. Its step scatters from glass to glass by 0.6 to 1.2 V, depending on the layer, so only the mean of many is a prediction. A state's shares are of its weight inside VASP's PAW spheres, and another division would give other shares.", "zero_of_the_shifts": "The blank only adds HfO₂ to HfO₂, which should shift nothing, yet its vacuum step lies 0.26 ± 0.05 V from that of the stack with no layer, for an unknown cause. So the zero of these shifts is unsure by about that much, and those from the blank were mostly more negative than the measured ones.", "threshold_shift_of_all_cells_V": {"mean": -0.349, "standard_error": 0.066, "cells": 128, "mean_from_the_stack_with_no_layer": -0.084}, "r2SCAN": {"vacuum_step_hafnia_less_silica_eV": -2.664, "slab_gap_eV": 1.6, "highest_filled_state_shares": {"O": 0.94, "Si": 0.0, "Hf": 0.01, "Gd": 0.05, "V": 0.0}, "lowest_empty_state_shares": {"O": 0.17, "Si": 0.01, "Hf": 0.04, "Gd": 0.01, "V": 0.78}, "threshold_shift_V": 0.661, "largest_force_left_eV_per_angstrom": 0.126, "dopants": {"Gd": {"effective_coordination_number": 5.0, "oxygen_bond_angstrom": 2.258, "share_of_its_oxygens_on_Si": 0.33, "share_of_its_oxygens_on_Hf": 0.62}, "V": {"effective_coordination_number": 4.02, "oxygen_bond_angstrom": 1.743, "share_of_its_oxygens_on_Si": 0.22, "share_of_its_oxygens_on_Hf": 0.67}}, "Si_O_Si_bridges": 43, "oxygens_on_one_Si": 10, "O_O_bonds": 0}, "structure_from_the_learned_potentials": {"cell_angstrom": [10.5, 10.5, 30.0], "elements": "O O Si O Si Si Si O O O O Si O O O O O O O Si O Si O Si O Si Si O O Si O Si O O O O O Si O O Si O Si Si O O Si O O O O Si Si O O O Si O Si O O O O O O O O Si O Si Si O Hf O O Hf O Hf O O Hf O Hf O O O O O Hf Hf O O Hf O O O O Hf O O Hf O O O O O O O Hf Hf O O O O Hf O Hf O Hf Hf O O Hf Hf Hf O O Hf O O Hf O Hf O O O O Hf O Hf O O O O O Gd O Gd Gd O O O O O O O V O Gd Gd O O Gd O O V", "tags": "0111000110110110100101010110110110111100010001011111101100011000100111012211111112222121122112112121121111221221212222211222112122222111221121211111111111111111111111", "positions_angstrom": [[1.367, 3.552, 9.136], [2.124, 5.536, 10.766], [6.875, 4.872, 9.684], [2.908, 3.138, 11.365], [2.68, 0.043, 7.341], [1.785, 3.06, 7.64], [7.221, 2.867, 6.025], [3.76, 0.209, 15.639], [0.677, 7.614, 11.282], [1.906, 1.447, 7.573], [3.824, 9.322, 13.43], [3.778, 7.74, 13.629], [5.672, 4.278, 8.728], [8.968, 9.177, 10.984], [3.449, 8.016, 10.774], [3.459, 10.0, 8.687], [8.513, 6.776, 17.835], [0.466, 3.497, 6.714], [2.461, 7.602, 8.666], [0.092, 0.294, 13.325], [6.526, 1.433, 5.623], [9.61, 4.972, 15.071], [8.234, 2.994, 7.377], [7.491, 9.748, 10.688], [9.153, 5.465, 6.647], [6.346, 7.104, 11.959], [7.032, 2.36, 11.453], [6.089, 9.77, 6.857], [7.114, 0.767, 11.095], [4.272, 0.246, 14.089], [8.081, 5.749, 8.965], [0.073, 9.086, 10.968], [0.749, 10.179, 11.955], [5.876, 3.805, 6.238], [0.829, 10.416, 14.723], [2.491, 7.033, 12.955], [6.326, 5.926, 10.829], [1.677, 3.966, 10.696], [10.291, 7.312, 7.96], [7.688, 7.738, 7.435], [4.943, 3.433, 7.548], [2.452, 7.46, 18.997], [8.811, 6.591, 7.768], [9.366, 3.856, 6.494], [3.839, 0.305, 6.193], [6.498, 8.608, 11.331], [5.399, 0.698, 6.59], [9.096, 10.243, 13.372], [8.311, 2.55, 12.435], [0.222, 3.711, 11.41], [5.044, 7.003, 12.92], [2.194, 7.037, 11.363], [9.815, 3.118, 12.622], [5.242, 8.067, 8.647], [7.412, 3.492, 10.333], [9.54, 4.369, 13.615], [3.756, 8.474, 9.219], [8.5, 3.417, 5.105], [6.584, 8.789, 8.025], [5.529, 2.7, 11.956], [9.059, 4.075, 16.358], [1.533, 9.385, 7.044], [3.312, 3.668, 7.338], [7.314, 9.8, 9.074], [5.852, 0.462, 14.075], [0.505, 9.265, 9.437], [5.182, 1.82, 7.78], [7.429, 6.782, 14.693], [3.974, 3.941, 13.737], [3.998, 2.834, 12.576], [1.046, 8.33, 8.223], [4.612, 3.473, 17.109], [8.449, 9.65, 23.361], [4.951, 0.585, 24.888], [5.128, 3.886, 20.964], [6.265, 7.552, 20.845], [9.265, 9.231, 16.574], [0.044, 0.405, 16.494], [1.289, 9.484, 21.157], [5.11, 1.4, 21.144], [10.18, 0.159, 20.216], [10.196, 5.518, 23.079], [1.444, 4.399, 23.365], [3.199, 0.262, 23.076], [3.197, 5.509, 23.07], [8.989, 6.451, 15.1], [10.199, 0.267, 23.068], [9.729, 0.822, 18.4], [10.244, 3.165, 20.74], [6.699, 6.985, 24.461], [1.447, 0.584, 24.889], [6.723, 1.22, 19.099], [5.292, 10.435, 19.504], [1.444, 3.026, 24.839], [1.709, 10.326, 17.42], [6.487, 5.667, 15.371], [4.944, 3.027, 24.843], [5.012, 4.636, 18.738], [3.196, 2.983, 22.883], [6.646, 8.803, 19.392], [6.769, 2.556, 20.774], [8.446, 5.838, 24.895], [4.814, 9.282, 21.175], [1.119, 1.698, 20.542], [1.463, 4.182, 21.258], [3.642, 1.216, 19.164], [10.197, 8.241, 22.882], [6.698, 8.239, 22.878], [8.328, 5.374, 19.429], [10.198, 6.988, 24.467], [4.948, 5.836, 24.884], [3.194, 4.036, 19.437], [10.199, 2.991, 22.881], [8.394, 4.168, 21.19], [3.199, 6.982, 24.458], [3.198, 8.235, 22.874], [10.199, 1.734, 24.463], [6.7, 0.266, 23.071], [6.699, 1.732, 24.466], [3.354, 2.492, 20.749], [4.405, 6.747, 20.759], [8.449, 0.584, 24.889], [1.448, 9.649, 23.36], [3.198, 1.732, 24.467], [2.994, 8.22, 20.778], [1.451, 4.846, 17.912], [8.447, 8.279, 24.834], [1.863, 5.639, 19.767], [4.947, 8.277, 24.832], [8.45, 3.026, 24.836], [4.947, 4.394, 23.364], [6.699, 5.514, 23.073], [8.448, 4.401, 23.366], [9.727, 3.669, 18.726], [8.878, 9.462, 21.245], [8.839, 1.677, 20.784], [1.45, 8.278, 24.833], [4.949, 9.648, 23.36], [8.697, 1.245, 15.962], [10.099, 7.682, 20.928], [1.45, 5.837, 24.89], [10.329, 5.908, 19.779], [6.693, 2.987, 22.885], [4.597, 9.28, 17.965], [8.242, 6.821, 20.923], [7.643, 10.214, 14.801], [0.665, 4.886, 15.59], [2.799, 8.512, 16.94], [3.176, 1.615, 17.087], [10.173, 8.695, 19.13], [0.178, 1.93, 13.284], [6.97, 3.758, 18.994], [0.705, 7.424, 16.906], [1.53, 6.897, 21.344], [3.734, 7.328, 15.207], [3.544, 1.401, 13.208], [0.354, 3.946, 17.072], [6.438, 6.158, 19.271], [4.438, 5.103, 15.444], [8.167, 2.243, 17.746], [7.521, 6.877, 13.068], [6.976, 8.17, 15.431], [6.165, 7.629, 17.507], [4.527, 6.151, 17.536], [1.026, 2.397, 16.751], [9.793, 7.948, 17.551]]}, "structure_after_r2SCAN": {"cell_angstrom": [10.5, 10.5, 30.0], "elements": "O O Si O Si Si Si O O O O Si O O O O O O O Si O Si O Si O Si Si O O Si O Si O O O O O Si O O Si O Si Si O O Si O O O O Si Si O O O Si O Si O O O O O O O O Si O Si Si O Hf O O Hf O Hf O O Hf O Hf O O O O O Hf Hf O O Hf O O O O Hf O O Hf O O O O O O O Hf Hf O O O O Hf O Hf O Hf Hf O O Hf Hf Hf O O Hf O O Hf O Hf O O O O Hf O Hf O O O O O Gd O Gd Gd O O O O O O O V O Gd Gd O O Gd O O V", "tags": "0111000110110110100101010110110110111100010001011111101100011000100111012211111112222121122112112121121111221221212222211222112122222111221121211111111111111111111111", "positions_angstrom": [[1.367, 3.552, 9.136], [2.185, 5.56, 10.78], [6.899, 4.854, 9.672], [3.001, 3.19, 11.409], [2.68, 0.043, 7.341], [1.785, 3.06, 7.64], [7.221, 2.867, 6.025], [4.212, 0.253, 15.632], [0.746, 7.643, 11.35], [1.906, 1.447, 7.573], [4.061, 9.317, 13.443], [3.971, 7.733, 13.622], [5.672, 4.278, 8.728], [9.043, 9.258, 11.027], [3.484, 8.034, 10.779], [3.459, 10.0, 8.687], [9.068, 6.914, 17.852], [0.466, 3.497, 6.714], [2.461, 7.602, 8.666], [0.387, 0.294, 13.324], [6.526, 1.433, 5.623], [9.973, 5.057, 15.085], [8.234, 2.994, 7.377], [7.554, 9.765, 10.676], [9.153, 5.465, 6.647], [6.51, 7.1, 11.949], [7.142, 2.375, 11.441], [6.089, 9.77, 6.857], [7.209, 0.787, 11.09], [4.568, 0.254, 14.026], [8.081, 5.749, 8.965], [0.146, 9.11, 10.986], [0.932, 10.197, 11.907], [5.876, 3.805, 6.238], [1.229, 10.509, 14.69], [2.648, 7.059, 12.977], [6.405, 5.898, 10.855], [1.754, 3.985, 10.692], [10.291, 7.312, 7.96], [7.688, 7.738, 7.435], [4.943, 3.433, 7.548], [3.07, 7.586, 19.029], [8.811, 6.591, 7.768], [9.366, 3.856, 6.494], [3.839, 0.305, 6.193], [6.584, 8.602, 11.315], [5.399, 0.698, 6.59], [9.429, 10.152, 13.486], [8.436, 2.568, 12.421], [0.316, 3.753, 11.44], [5.236, 6.964, 12.949], [2.262, 7.055, 11.398], [9.947, 3.109, 12.645], [5.242, 8.067, 8.647], [7.494, 3.485, 10.299], [9.707, 4.271, 13.746], [3.756, 8.474, 9.219], [8.5, 3.417, 5.105], [6.584, 8.789, 8.025], [5.648, 2.751, 11.944], [9.524, 4.292, 16.496], [1.533, 9.385, 7.044], [3.312, 3.668, 7.338], [7.314, 9.8, 9.074], [6.15, 0.475, 13.898], [0.505, 9.265, 9.437], [5.182, 1.82, 7.78], [7.837, 6.874, 14.61], [4.166, 3.898, 13.822], [4.129, 2.857, 12.587], [1.046, 8.33, 8.223], [5.202, 3.6, 17.174], [9.061, 9.797, 23.384], [5.563, 0.733, 24.912], [5.709, 4.047, 21.014], [6.9, 7.751, 20.869], [9.751, 9.378, 16.642], [0.525, 0.547, 16.468], [1.884, 9.604, 21.196], [5.694, 1.584, 21.193], [10.756, 0.31, 20.226], [10.808, 5.665, 23.103], [2.056, 4.546, 23.388], [3.811, 0.409, 23.1], [3.809, 5.656, 23.094], [9.411, 6.556, 14.984], [10.811, 0.414, 23.092], [10.279, 0.938, 18.415], [10.836, 3.3, 20.782], [7.31, 7.132, 24.485], [2.058, 0.731, 24.913], [7.255, 1.406, 19.15], [5.842, 10.626, 19.57], [2.056, 3.173, 24.863], [2.181, 10.477, 17.419], [6.943, 5.715, 15.281], [5.555, 3.175, 24.866], [5.616, 4.802, 18.742], [3.808, 3.131, 22.906], [7.223, 9.022, 19.429], [7.361, 2.722, 20.813], [9.058, 5.985, 24.919], [5.402, 9.46, 21.223], [1.652, 1.822, 20.569], [2.059, 4.328, 21.265], [4.186, 1.41, 19.233], [10.809, 8.388, 22.906], [7.309, 8.386, 22.902], [8.92, 5.553, 19.481], [10.81, 7.135, 24.491], [5.56, 5.983, 24.908], [3.802, 4.257, 19.465], [10.811, 3.138, 22.905], [9.014, 4.338, 21.238], [3.81, 7.13, 24.481], [3.81, 8.382, 22.898], [10.811, 1.881, 24.486], [7.311, 0.414, 23.095], [7.311, 1.879, 24.49], [3.972, 2.714, 20.786], [5.061, 6.935, 20.823], [9.061, 0.732, 24.912], [2.06, 9.796, 23.384], [3.81, 1.88, 24.491], [3.612, 8.33, 20.812], [2.059, 5.028, 17.829], [9.059, 8.427, 24.858], [2.413, 5.786, 19.726], [5.559, 8.424, 24.856], [9.062, 3.173, 24.86], [5.559, 4.542, 23.388], [7.311, 5.661, 23.096], [9.06, 4.548, 23.39], [10.354, 3.835, 18.782], [9.486, 9.615, 21.293], [9.402, 1.844, 20.773], [2.062, 8.425, 24.857], [5.561, 9.796, 23.384], [9.192, 1.389, 15.967], [10.725, 7.837, 20.966], [2.062, 5.984, 24.914], [10.911, 6.114, 19.759], [7.305, 3.134, 22.909], [5.141, 9.51, 18.008], [8.854, 6.996, 20.957], [7.94, 10.394, 14.86], [1.067, 4.966, 15.496], [3.333, 8.661, 16.936], [3.683, 1.726, 17.106], [10.759, 8.853, 19.182], [0.346, 1.919, 13.246], [7.561, 3.949, 19.076], [1.235, 7.559, 16.917], [2.147, 7.018, 21.342], [4.002, 7.33, 15.204], [3.753, 1.383, 13.185], [0.875, 4.129, 17.067], [7.04, 6.341, 19.321], [4.88, 5.17, 15.419], [8.739, 2.403, 17.805], [7.765, 6.942, 12.987], [7.416, 8.255, 15.396], [6.742, 7.809, 17.541], [5.132, 6.3, 17.553], [1.495, 2.537, 16.76], [10.337, 8.104, 17.606]]}, "run_times": ["melt and quench of 2 cells with the learned potential PET-MAD, 64 runs (166 atoms): 2,123 to 7,068 s each on 4 vCPUs (AMD EPYC, Intel Xeon).", "r²SCAN relaxation in VASP, 128 runs (166 atoms): 1,186 to 7,533 s each on 16 vCPUs (AMD EPYC, Intel Xeon).", "HSE06 single point in VASP, 4 runs (166 atoms): 1,596 to 2,105 s each on 16 vCPUs (AMD EPYC)."]}